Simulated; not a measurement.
{"formula": "Zn2GaPN4", "space_group": "I-4", "property": "point defect", "of": {"defect": "interstitial Ga"}, "method": {"name": "r²SCAN supercell at one k-point, searched from several starting structures in PBEsol, relaxed in VASP, given its energies by single points in our DFT code, corrected for its size, and set against HSE06's band edges", "program": "VASP 6.6.1 for the supercells' structures, with our DFT code for their energies, our DFT code for the band edges and the permittivity, and pydefect 0.10.1 for the correction", "known_error": "This sort of defect wasn't checked systematically, but donors' levels deeper than 0.1 eV were 0.4 eV from measured ones on average, and anion vacancies' 0.6 eV; formation energies were 0.5 eV off for Schottky and Frenkel pairs, nearly all in halides, and a like calculation of neutral oxygen vacancies was 0.8 eV off. All those tests but the oxygen vacancies' had VASP's energies for the supercells, and not our DFT code's. The cells weren't relaxed again in our DFT code, which would usually change the energies only slightly."}, "notes": ["Charges from +3 to −1 were calculated, in a supercell of 80 atoms whose images lie 9.6 Å apart. There, at one mean-value k-point, away from Γ, VASP relaxed 41 defect structures with PBEsol, and then, with r²SCAN, the best at each charge that the defect held. A relaxation stops, often at its first step in the second functional, once it is predicted to gain under 4 meV more in the first or 8 meV in the second, and that gain is counted. One that runs out of steps may have up to 50 meV left. The size correction (after Kumagai and Oba) uses a static permittivity of 9.9 to 10.0 by axis.", "The remaining notes are on the crystal's structure and ground state.", "The gap in r²SCAN is typically 20 to 30% too narrow, by our tests."], "caution": "The crystal's structure or ground state is in some doubt; see the notes after the results.", "values": {"host_band_gap_eV": 3.88, "stable_charges": null, "transition_levels": [{"charges": "+3/+2", "above_valence_band_eV": 2.3, "below_conduction_band_eV": 1.58}, {"charges": "+2/+1", "above_valence_band_eV": 2.48, "below_conduction_band_eV": 1.4}, {"charges": "+1/-1", "above_valence_band_eV": 3.27, "below_conduction_band_eV": 0.61}], "formation_energy_with_fermi_level_at_valence_band_top_eV": {"+3": -0.33, "+2": 1.98, "+1": 4.46, "0": null, "-1": 11.0}, "formation_energy_with_fermi_level_in_mid_gap_eV": 5.5, "growth_for_these_energies": {"chemical_potentials_from_elements_at_0_K_eV": {"Ga": -0.39}, "in_equilibrium_with": ["elemental Zn", "solid GaN from the Materials Project", "solid Zn₃P₂ from the Materials Project"]}, "unpaired_electrons": {"+3": 0, "+2": 1, "+1": 0, "-1": 0}}, "structure": {"cell": {"a": 4.471, "c": 8.479}, "sites": [["Zn", "2a", 0, 0, 0], ["Zn", "2c", 0, 0.5, 0.25], ["Ga", "2b", 0, 0, 0.5], ["P", "2d", 0, 0.5, 0.75], ["N", "8g", 0.2047, 0.7216, 0.6363]], "relaxed_in": "r²SCAN", "starting_structure": "a calculated one from the Alexandria database"}, "ground_state": {"method": "r²SCAN", "program": "our DFT code", "energy_above_hull_meV_per_atom": 12, "magnetic_order": "none"}, "notes_on_the_results": {"notes": ["Aligned by the mean electrostatic potential, HSE06's valence-band top lies 0.68 eV below r²SCAN's, and its conduction-band bottom 0.31 eV above r²SCAN's, whose gap is 2.89 eV with the supercell's settings. Unless it is said below, a deep level stays put while those edges move, so its depth changes by that edge's shift.", "The formation energies and levels are from single points in our DFT code with r²SCAN, at the same k-point, on the structures that VASP relaxed: the perfect cell's and the defect's at charges of +3, +2, +1, 0 and −1. The elements' energies are our DFT code's too, as the chemical potentials are. The structures, the spins, the orbitals that decide which states count and the relaxation that follows a capture are VASP's. So are r²SCAN's own gap and band edges above.", "The level (+1/−1) takes more than one electron at once, but a charge between may be stable, so a negative U isn't shown.", "At a charge of +3, it has 4 N at 1.89 to 2.00 Å, and one Zn atom has moved 2.4 Å away from it. At a charge of +2, with one unpaired electron and 80% of the atoms' spin on two Zn and three N, it has 4 N at 1.95 Å, and one Zn atom has moved 3.4 Å away from it. At a charge of +1, it has 2 N at 1.91 to 1.94 Å and 1 Zn at 2.17 Å, and one Zn atom has moved 1.2 Å away from it. At a charge of −1, it has 4 N at 1.85 to 1.97 Å, and one P atom has moved 2.5 Å away from it.", "By these energies the crystal can't form from N₂ at 1000 K and 1 bar (−1.03 eV for N), so the growth that needs the least of that gas is taken, whether or not it is the best. From its element at 0 K, whatever else that would form, it costs 0.38 eV less.", "At a charge of +2 the defect can capture a hole from the valence-band top, which frees 2.30 eV. Its luminescence isn't settled, since the runs of the two charges have the added atom or a neighbour in quite different places, which may be other forms, or only other sites of the same kind, so these numbers are only for information. The atoms then move, and give 0.69 eV to phonons, so the emission peaks at 1.61 eV. Of that relaxation, 0.14 eV is the correction for the cell's size, mostly for the ions' polarisation beyond it. The motion and its forces are only those within the cell. By the forces that set off that motion, the phonons' mean energy is 67 meV, and so the Huang–Rhys factor is 10. That makes the band 0.51 eV wide at half its height in the cold, and 0.55 eV at 300 K. The two states' parabolas cross 0.94 eV up, which is the classical barrier to capture without light. Any error in HSE06's gap passes into these energies. The atoms' path between the two charges isn't known, so the phonons' energy, the Huang–Rhys factor and the barrier can't be trusted. In our tests in GaN, this method's emission peaks were 0.15 to 0.9 eV too low.", "At charges of +3, +1 and −1, 22 of the structures began with this Ga exchanged with a nearby Zn or P, or in a further void, between cations. Low-lying results were relaxed at neighbouring charges too. The promising ones were relaxed with r²SCAN too, and were to count only where they lay over 0.05 eV below the best other structure. In VASP's runs with r²SCAN, those led to a lower structure than the rest of the search did, by 1.23 eV at +3, 0.49 eV at +2 and 0.61 eV at −1. At +3 and +2 this Ga has taken the place of one Zn, and lies 0.02 to 0.14 Å from that site. So the defect is there really Ga on Zn's site, with an interstitial Zn 2.59 to 3.37 Å away. At +3 that Zn has 4 N at 1.92 to 2.24 Å and 1 Zn at 2.29 Å. At −1 this Ga has taken the place of one P, and lies 0.22 Å from that site. So the defect is there really Ga on P's site, with an interstitial P 2.63 Å away. At −1 that P has 2 N at 1.71 to 1.78 Å and 1 Zn at 2.09 Å. No barrier between the forms was calculated, so a higher one may persist, with other levels. Not every stable charge has that form, and a level between two forms holds only in equilibrium, since the atoms have to change places. Once this Ga has the site of one Zn or P, and that atom lies about 3.4 Å away or more, the two are taken as separate defects, and aren't counted here. Those may together cost less.", "Where this defect's charge is +3 or +2, an atom has left its site, or a carrier lies some way off, so the defect has no clear centre. The size correction's point charge is then put at whichever of several places, among the defect's parts, makes the correction largest. One point charge describes so extended a defect only roughly, so those energies and their levels are less sure.", "With the Fermi level near enough to the valence-band top its energy is below zero, so it would form until it had pushed the Fermi level back.", "The size correction reaches 2.2 eV, so the energy at a charge of +3 is less sure. The charge +2 is stable by only 0.09 eV, which is within this method's error, so it may not be stable at all. Each charge's spin was chosen in PBEsol, at a k-point that splits degenerate levels, so a higher one may be the true one. Only its likeliest places were calculated, so a lower one may have been missed. Only the nearest neighbours are listed, so longer bonds may be left out. HSE06 often makes so wide a gap too narrow, by a few tenths of an eV or, in the widest, by over 2 eV, so levels may lie further from one edge or both than is given, and one just inside the true gap may be missed. The edges' error also passes into the formation energies of charged states, and of those with a shallow or localised carrier.", "At some charges this defect may be lower with a carrier that traps itself beside it, since such a trap wasn't sought at every charge. So the values that this is likeliest to change aren't given, and the others are for the structures that were found.", "The remaining notes are on the crystal's structure and ground state.", "The crystal lies 12 meV per atom above another structure of this formula, one from our own calculations in space group Pc."]}, "run_times": {"this_property": ["Our DFT code, r²SCAN single point, 7 runs: from 6 s (8 atoms, 5×5×5 k-mesh) to 78 s (81 atoms, 1 k-point, spin-polarised) on 4 vCPUs, summing to 3.9 min.", "Our DFT code, HSE06 single point with band energies (8 atoms, 5×5×5 k-mesh, bands at 3 k-points): 32 s on 16 vCPUs (AMD EPYC).", "Our DFT code, r²SCAN single point with band energies (8 atoms, 245 k-points, bands at 4 k-points): 9 s on 4 vCPUs (AMD EPYC).", "Our DFT code, r²SCAN DFPT Γ-point phonons, permittivity and Born charges with their ground state (8 atoms, 5×5×5 k-mesh, further k-points of its own for the field's response): 9 s on 16 vCPUs (AMD EPYC).", "pydefect, finite-size charge corrections, 47 runs: 2 to 5 s each on 4 vCPUs, summing to 2.1 min.", "Its runs, timed or not, include those on the perfect crystal, and any on an element, but not those behind its hull of competing phases."]}}